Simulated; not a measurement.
{"formula": "Cu2MnGaTe4", "space_group": "I-42m", "property": "Bader charges", "method": {"name": "r²SCAN+rVV10, with Bader's analysis of the density", "program": "our DFT code", "known_error": "In our tests on over 100 crystals, our DFT code's and VASP's mean charges of an element differed by 0.01 e in the median, and by about 0.3 e at most, in perchlorates, where our DFT code's match a calculation with all the electrons."}, "notes": ["A Bader charge is not an oxidation state: in a salt it's usually smaller, and in an alloy it also counts how the atoms share the space.", "Our own script averages the atoms' charges, and gives any maximum of the density on a bond between two like atoms of a non-metal or metalloid to those atoms.", "Electrons between the atoms, as in an electride, count as an atom's unless the density has a maximum there.", "The values leave out spin–orbit coupling.", "The remaining notes are on the crystal's structure and ground state.", "r²SCAN+rVV10 can give a metal moments that are too large, or that the real one lacks, and can choose the wrong order."], "structure": {"cell": {"a": 6.022, "c": 11.95}, "sites": [["Cu", "4d", 0, 0.5, 0.25], ["Mn", "2a", 0, 0, 0], ["Ga", "2b", 0, 0, 0.5], ["Te", "8i", 0.2531, 0.2531, 0.1323]], "relaxed_in": "r²SCAN+rVV10", "starting_structure": "a calculated one from the Alexandria database"}, "values": {"mean_charges_e": {"Cu": 0.23, "Mn": 0.92, "Ga": 0.68, "Te": -0.51}, "mean_basin_volumes_Å3": {"Cu": 16.6, "Mn": 16.6, "Ga": 18.1, "Te": 37.2}}, "ground_state": {"method": "r²SCAN+rVV10", "program": "our DFT code", "energy_above_hull_meV_per_atom": 29, "magnetic_order": "ferromagnetic"}, "run_times": {"this_property": ["Our DFT code, r²SCAN+rVV10 single point with Bader charges (8 atoms, 432 k-points, spin-polarised): 50 s on 16 vCPUs (AMD EPYC)."]}}